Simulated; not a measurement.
{"formula": "Ba2Cu2AsP", "space_group": "P-6m2", "property": "orbital make-up of the electronic states", "method": {"name": "r²SCAN, with Löwdin's projections of the states", "program": "our DFT code", "known_error": "In our tests on 61 crystals, our DFT code and VASP agreed within 0.05 eV on a centre and 1 point on a share nine times in ten, but another choice of orbitals often changes a share by 10 to 60% of itself, and typically moves a centre by 0.1 eV, or by 0.3 for an early metal's d and 0.7 for a metal's p."}, "notes": ["Our DFT code projects the states on free atoms' orbitals, made orthogonal by Löwdin's method, and our own script averages over energy, so counts and shares are approximate.", "A shell's centre is the mean energy of the middle 80% of its filled states, over all its element's atoms, and its marks are the means around their 10% and 90% points. Its count includes its share of the bonds, so a formally empty shell has one too.", "Energies are from the Fermi level, and states are counted down to −12 eV, or −17 for Ba 5p, As 4s, As 4p and P 3p. A shell may have gaps between its marks, so its centre is a mean and needn't be a level. Weight in a distant band can pull a mark far out, and the centre too.", "Densities of states are of both spins, and are converged to about 5%, except beside narrow peaks and in dips. Those at the Fermi level are averaged over about 0.1 eV, so beside a steep edge they take in its tail.", "The rest of the states lies in shells that aren't named, such as most elements' outer s, or in no orbital, as between the atoms. Most metals' empty p shells aren't projected on, so their neighbours' counts and shares take in part of that weight.", "The empty d shell of Ba is projected on for the shares, and not for the counts.", "The d shell of Ba is wide enough to take in part of the neighbours' states, so its weight at the Fermi level can be too high.", "These states are calculated without spin–orbit coupling, which would split Ba 5p."], "structure": {"cell": {"a": 4.264, "c": 9.234}, "sites": [["Ba", "2g", 0, 0, 0.246], ["Cu", "1c", "1/3", "2/3", 0], ["Cu", "1f", "2/3", "1/3", 0.5], ["As", "1d", "1/3", "2/3", 0.5], ["P", "1e", "2/3", "1/3", 0]], "relaxed_in": "r²SCAN", "starting_structure": "a calculated one from the Open Quantum Materials Database"}, "values": {"filled_shells": {"Ba 5p": {"electrons_per_atom": 6.0, "centre_eV": -13.81, "lower_mark_eV": -14.2, "upper_mark_eV": -13.0}, "Cu 3d": {"electrons_per_atom": 9.8, "centre_eV": -3.06, "lower_mark_eV": -3.8, "upper_mark_eV": -2.0}, "As 4s": {"electrons_per_atom": 1.7, "centre_eV": -10.71, "lower_mark_eV": -11.9, "upper_mark_eV": -8.2}, "As 4p": {"electrons_per_atom": 4.7, "centre_eV": -2.68, "lower_mark_eV": -4.7, "upper_mark_eV": -1.0}, "P 3p": {"electrons_per_atom": 4.7, "centre_eV": -2.78, "lower_mark_eV": -4.7, "upper_mark_eV": -1.2}}, "states_at_the_fermi_level_per_eV_per_atom": 0.1, "mean_states_per_eV_per_atom_in_ranges_from_the_fermi_level": {"−1.5 to 0 eV": 0.41, "−0.3 to 0 eV": 0.084, "0 to 0.3 eV": 0.12, "0 to 1.5 eV": 0.41}, "shares_at_the_fermi_level_percent": {"Ba 5d": 49, "As 4p": 23, "Cu 3d": 12, "P 3p": 5, "the rest": 10}, "states_at_the_fermi_level_per_eV_per_atom_of_its_element": {"Ba 5d": 0.15, "Cu 3d": 0.037, "As 4s": 0.001, "As 4p": 0.14, "P 3p": 0.034}}, "ground_state": {"method": "r²SCAN", "program": "our DFT code", "energy_above_hull_meV_per_atom": 6, "magnetic_order": "none"}, "notes_on_the_results": {"notes": ["Within 1.5 eV of the Fermi level the density of states, per eV and atom and averaged over about 0.1 eV, is highest (1.10) at −1.45 eV. Within 1.5 eV of the Fermi level it is lowest (0.080) at −0.15 eV."]}, "run_times": {"this_property": ["Our DFT code, r²SCAN single point with density of states, 2 runs (6 atoms, 400 k-points, 2,268-point k-mesh for the density of states): 43 to 44 s each on 4 vCPUs (AMD EPYC).", "Of these, the runs added for the analysis of the shells (methods run: r²SCAN) used 2.9 vCPU-minutes.", "Of these, the runs added for the analysis of the Fermi level (methods run: r²SCAN) used 2.9 vCPU-minutes.", "A calculation may also rest on runs that weren't added for it."]}}